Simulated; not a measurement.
{"formula": "Ba3P3O10Cl", "space_group": "Pca2_1", "property": "Bader charges", "method": {"name": "r²SCAN, with Bader's analysis of the density", "program": "our DFT code", "known_error": "In our tests on over 100 crystals, our DFT code's and VASP's mean charges of an element differed by 0.01 e in the median, and by about 0.3 e at most, in perchlorates, where our DFT code's match a calculation with all the electrons."}, "notes": ["Sites are numbered by element in the order of the structure's list, and are given only where an element's atoms differ by 0.05 e or more.", "A Bader charge is not an oxidation state: in a salt it's usually smaller, and in an alloy it also counts how the atoms share the space.", "Our own script averages the atoms' charges, and gives any maximum of the density on a bond between two like atoms of a non-metal or metalloid to those atoms.", "The remaining notes are on the crystal's structure and ground state.", "The gap in r²SCAN is typically 20 to 30% too narrow, by our tests."], "values": {"mean_charges_e": {"Ba": 1.69, "P": 3.86, "O": -1.59, "Cl": -0.81}, "charges_of_unlike_sites_e": {"O1": -1.58, "O2": -1.63, "O3": -1.57, "O4": -1.63, "O5": -1.57, "O6": -1.58, "O7": -1.58, "O8": -1.58, "O9": -1.58, "O10": -1.58}, "mean_basin_volumes_Å3": {"Ba": 24.8, "P": 2.9, "O": 16.4, "Cl": 35.1}}, "structure": {"cell": {"a": 14.265, "b": 5.607, "c": 14.203}, "sites": [["Ba", "4a", 0.0582, 0.0126, 0], ["Ba", "4a", 0.1838, 0.5013, 0.4265], ["Ba", "4a", 0.2027, 0.9981, 0.7127], ["P", "4a", 0.0327, 0.4997, 0.6537], ["P", "4a", 0.0833, 0.5132, 0.8605], ["P", "4a", 0.1789, 0.4904, 0.1306], ["O", "4a", 0.0085, 0.5159, 0.9361], ["O", "4a", 0.0243, 0.5377, 0.7637], ["O", "4a", 0.0484, 0.2415, 0.6315], ["O", "4a", 0.0686, 0.4099, 0.1247], ["O", "4a", 0.0988, 0.6769, 0.6103], ["O", "4a", 0.1381, 0.2809, 0.8577], ["O", "4a", 0.1469, 0.731, 0.8652], ["O", "4a", 0.1864, 0.7347, 0.0854], ["O", "4a", 0.2096, 0.4855, 0.2322], ["O", "4a", 0.2219, 0.2904, 0.072], ["Cl", "4a", 0.1204, 0.9979, 0.3605]], "relaxed_in": "r²SCAN", "starting_structure": "a measured one from the Crystallography Open Database"}, "ground_state": {"method": "r²SCAN", "program": "our DFT code", "energy_above_hull_meV_per_atom": 0, "magnetic_order": "none"}, "run_times": {"this_property": ["Our DFT code, r²SCAN single point with Bader charges (68 atoms, 32 k-points): 84 s on 16 vCPUs (AMD EPYC)."]}}